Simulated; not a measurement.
{"formula": "Y2Ru2Zn15", "space_group": "R-3m", "property": "Mössbauer parameters", "of": {"nucleus": "99Ru"}, "method": {"name": "r²SCAN", "program": "dft", "known_error": "In our tests its isomer shifts missed 11 measured ones by 0.06 mm/s on average, of a range of 1.9."}, "notes": ["The parameters are for atoms at rest. Velocities are for the γ ray of 89.4 keV. The coupling is eQVzz, for the excited level's tabulated quadrupole moment Q of +231 mb (Stone, IAEA, INDC(NDS)-0833, 2021).", "The isomer shift is against Ru metal, from the density at the nucleus by a straight line that is fitted to the measured shifts of 11 sites. Four of those are complex ions, which we calculated in salts of our own choice. We haven't compared this nucleus's calculated couplings with measured ones."], "values": {"sites": {"Ru": {"isomer_shift_mm_per_s": -0.49, "quadrupole_coupling_mm_per_s": 0.3, "Vzz_1e21_V_per_m2": 3.87, "asymmetry": 0, "Vzz_axis": "along c (towards a neighbouring Ru)"}}}, "structure": {"cell": {"a": 8.876, "c": 12.792}, "sites": [["Y", "6c", 0, 0, 0.3331], ["Ru", "6c", 0, 0, 0.0996], ["Zn", "9d", 0.5, 0, 0.5], ["Zn", "18f", 0.2865, 0, 0], ["Zn", "18h", 0.1665, 0.8335, 0.4844]], "relaxed_in": "r²SCAN", "starting_structure": "a calculated one from the Alexandria database"}, "ground_state": {"method": "r²SCAN", "program": "dft", "energy_above_hull_meV_per_atom": 21, "magnetic_order": "none"}, "notes_on_the_results": {"notes": ["By Löwdin's projections, Ru's d orbitals hold 7.86 electrons, and dxy + dx²−y² − (dxz + dyz)/2 − dz² is +0.19, with z along the axis of Vzz. These counts move charge from anions to cations, so they compare only between sites with like neighbours, and to about 0.03 electron. A positive imbalance makes Vzz more positive, but uneven p orbitals, which aren't counted, often outweigh it."]}, "run_times": {"this_property": ["r²SCAN single point with electric field gradients, 2 runs (19 atoms): 14 s (400 k-points) and 24 s (686 k-points) on 16 vCPUs (Intel Xeon).", "r²SCAN single point (19 atoms, 400 k-points): 22 s on 16 vCPUs (Intel Xeon).", "Together these used 16 vCPU-minutes."]}}